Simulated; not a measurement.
{"formula": "SrGa2O4", "space_group": "P2_1", "property": "Bader charges", "method": {"name": "r²SCAN, with Bader's analysis of the density", "program": "our DFT code", "known_error": "In our tests on over 100 crystals, our DFT code's and VASP's mean charges of an element differed by 0.01 e in the median, and by about 0.3 e at most, in perchlorates, where our DFT code's match a calculation with all the electrons."}, "notes": ["A Bader charge is not an oxidation state: in a salt it's usually smaller, and in an alloy it also counts how the atoms share the space.", "Our own script averages the atoms' charges, and gives any maximum of the density on a bond between two like atoms of a non-metal or metalloid to those atoms.", "The remaining notes are on the crystal's structure and ground state.", "The gap in r²SCAN is typically 20 to 30% too narrow, by our tests."], "caution": "The crystal's structure or ground state is in some doubt; see the notes after the results.", "structure": {"cell": {"a": 5.316, "b": 8.984, "c": 8.496, "beta": 93.77}, "sites": [["Sr", "2a", 0.1964, 0, 0.0361], ["Sr", "2a", 0.2459, 0.008, 0.49], ["Ga", "2a", 0.1927, 0.6756, 0.3242], ["Ga", "2a", 0.2239, 0.6726, 0.7159], ["Ga", "2a", 0.2694, 0.3449, 0.2024], ["Ga", "2a", 0.2942, 0.333, 0.8094], ["O", "2a", 0.0627, 0.7931, 0.852], ["O", "2a", 0.0894, 0.4841, 0.7298], ["O", "2a", 0.0961, 0.7361, 0.5201], ["O", "2a", 0.1165, 0.1568, 0.7898], ["O", "2a", 0.3419, 0.4925, 0.3469], ["O", "2a", 0.3694, 0.4075, 0.0103], ["O", "2a", 0.3944, 0.8293, 0.2699], ["O", "2a", 0.4293, 0.1685, 0.2643]], "relaxed_in": "r²SCAN", "starting_structure": "a guess, made by putting other elements into another crystal's structure, and relaxing or resizing it with learned potentials"}, "values": {"mean_charges_e": {"Sr": 1.66, "Ga": 1.91, "O": -1.37}, "mean_basin_volumes_Å3": {"Sr": 17.6, "Ga": 9.0, "O": 16.4}}, "ground_state": {"method": "r²SCAN", "program": "our DFT code", "energy_above_hull_meV_per_atom": 7, "magnetic_order": "none"}, "notes_on_the_results": {"notes": ["The remaining notes are on the crystal's structure and ground state.", "The crystal lies 7 meV per atom above another structure of this formula, one from the Materials Project in space group P2_1/c."]}, "run_times": {"this_property": ["Our DFT code, r²SCAN single point with Bader charges (28 atoms, 108 k-points): 21 s on 16 vCPUs (AMD EPYC)."]}}